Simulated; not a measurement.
{"formula": "Ag5Zn4In", "space_group": "P4/mmm", "property": "optical response and colour of a metal", "method": {"name": "r²SCAN", "program": "dft", "known_error": "In our tests on 21 metals, its reflectance near 633 nm missed the measured one by 4 percentage points in the median, but by 19 to 28 in copper, TiN and AuAl₂, and in an earlier test by 38 in VN."}, "notes": ["The spectrum is that of independent particles, without local fields or spin–orbit coupling. The free electrons' damping isn't calculated, but taken as 0.1 eV. The transitions between bands are smeared by 0.1 eV, and their lifetimes, which would smooth peaks and dips, are left out.", "A reflectance is a flat surface's at normal incidence, and the colour is that of its mirror reflection in daylight. They and ε are means over polarisations. The film is free-standing and has that mean ε, and the sunlight is AM1.5G. The sphere is far smaller than the wavelength, and a value for a range is a mean over photon energy.", "r²SCAN puts the filled d bands of Ag too high, so any transitions from them begin too low, in a true metal by some tenths of an eV.", "The lowest plasmon is taken as the first energy at which ε₁ rises through zero with an ε₂ under 2, or under 5 if that zero is sharp. The strongest peak of energy loss can lie far higher. Over 8 eV ε₁ often grazes zero, so the plasmon can be many eV wide, and another zero could have counted. Its energy hasn't been tested against measurement."], "structure": {"cell": {"a": 3.194, "c": 16.088}, "sites": [["Ag", "1a", 0, 0, 0], ["Ag", "2g", 0, 0, 0.1898], ["Ag", "2g", 0, 0, 0.378], ["Zn", "2h", 0.5, 0.5, 0.0942], ["Zn", "2h", 0.5, 0.5, 0.2824], ["In", "1d", 0.5, 0.5, 0.5]], "relaxed_in": "r²SCAN", "starting_structure": "a calculated one, made by putting other elements into a structure from the Materials Project or the Crystallography Open Database and relaxing it with the learned potential PET-OMat"}, "values": {"unscreened_plasma_energy_of_free_electrons_eV": 8.24, "least_unscreened_plasma_energy_over_polarisations_eV": 7.17, "polarisation_of_plasmon_and_onset": "across c", "lowest_plasmon_eV": 9.74, "interband_onset_eV": null, "reflectance_percent": {"450 nm": 74, "550 nm": 71, "633 nm": 73, "650 nm": 73}, "permittivity_at_633_nm": {"ε1": -16, "ε2": 18}, "interband_ε2": {"0.5 eV": 72, "0.75 eV": 26, "1 eV": 11, "1.25 eV": 10, "1.5 eV": 15, "2 eV": 17, "3 eV": 8.1, "5 eV": 2.8}, "plasmonic_quality_−ε1/ε2_at_633_nm": 0.91, "colour_CIELAB": {"L*": 88, "a*": 1, "b*": -2, "C*": 2}, "sunlight_absorbed_by_an_opaque_piece_percent": 20, "daylight_through_a_10_nm_film_percent": 22, "width_of_hyperbolic_range_eV": 0.0, "absorption_of_a_small_sphere_in_water_um2_per_um3": {"400 to 700 nm": 13, "700 to 1350 nm": 2.8}, "mean_interband_ε2_from_800_to_2500_nm": 22}, "ground_state": {"method": "r²SCAN", "program": "dft", "energy_above_hull_meV_per_atom": 31, "magnetic_order": "none"}, "notes_on_the_results": {"notes": ["The free electrons' plasma energy is 8.24 eV (8.7 across c and 7.2 along c). The plasmon is given for light polarised across c, where the crystal conducts best. With the transitions between bands, the lowest plasmon lies at 9.74 eV, where that polarisation's ε₁ rises through zero and ε₂, with the free electrons' part, is 1.9.", "Up to 8 eV, the mean ε₂ of the transitions between bands has a local peak of 18 at 1.8 eV. For light polarised across c, the ε₂ of the transitions between bands is already over 1 at 0.3 eV, the lowest energy that is looked at, so no onset is given. A clear window, in which it stays under 1 just above the plasmon, is looked for only where the plasmon lies under 5 eV.", "At 633 nm, depending on the polarisation, it reflects 71% across c and 76% along c, a contrast of 5 points.", "Between 0.5 and 5 eV, a small sphere of it in water absorbs with its most prominent peak at 4.64 eV, where its cross-section for each volume is 193 μm² per μm³ and ε is −3.5 + 2.4i for the polarisation that absorbs most. The sphere's plasmon needs ε₁ near −3.5 and a small ε₂."]}, "run_times": {"this_property": ["r²SCAN single point with independent-particle optics (10 atoms, 392 k-points, 130 bands, k·p interpolation between the k-points): 1.7 min on 4 vCPUs (AMD EPYC)."]}}